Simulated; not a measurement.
{"formula": "InVO2", "space_group": "C2/m", "property": "band gap", "method": {"name": "HSE06, without phonons or spin–orbit coupling", "program": "dft", "known_error": "In our tests HSE06 left no gap in two magnets that are measured to have one of about 1 eV or more."}, "notes": ["The calculation keeps the crystal's symmetry, so it could miss a gap that needs orbitals or charges to order, or atoms to pair.", "The remaining notes are on the crystal's structure and ground state.", "r²SCAN+U can choose the wrong magnetic order, or give one to a crystal that really has none.", "With a U, an order of the d orbitals can distort a crystal far more than it really does."], "caution": "The crystal's structure or ground state is in some doubt; see the notes after the results.", "values": {"band_gap_eV": 0.0, "sizes_of_the_largest_moments_within_atomic_spheres_μB": {"V": 1.52}}, "structure": {"cell": {"a": 5.282, "b": 2.987, "c": 6.779, "beta": 103.67}, "sites": [["In", "2a", 0, 0, 0], ["V", "2d", 0, 0.5, 0.5], ["O", "4i", 0.1122, 0, 0.3421]], "relaxed_in": "r²SCAN+U (U = 1 eV on V)", "starting_structure": "a calculated one from the Alexandria database"}, "ground_state": {"method": "r²SCAN+U", "program": "dft", "energy_above_hull_meV_per_atom": 47, "band_gap_eV": 0.0, "magnetic_order": "antiferromagnetic", "kind_of_order_is_decided_in_this_method": false}, "notes_on_the_results": {"notes": ["The valence and conduction bands overlap, by at least 0.32 eV.", "The remaining notes are on the crystal's structure and ground state.", "The crystal's relaxation began in space group R-3m with 4 atoms in the primitive cell, and didn't keep that symmetry.", "The magnetic order is undecided, since the states that were compared may fill their orbitals differently.", "Against the structure on which the magnetic orders were first compared, the lowest one's relaxation strains the crystal by up to 1.8%.", "The crystal comes out as a metal with its U, which suits insulators: a U favours moments, and an order of charges or orbitals that would open a gap can be missed."]}, "run_times": {"this_property": ["HSE06 single point with band energies, 2 runs (8 atoms, 162 k-points, bands at 7 k-points, spin-polarised): 4.3 to 5.0 min each on 16 vCPUs (AMD EPYC).", "PBEsol+U single point, 2 runs (8 atoms, 30 k-points, spin-polarised): 4 to 6 s each on 4 vCPUs (AMD EPYC).", "PBEsol+U search for the lowest filling of the orbitals (8 atoms, 30 k-points, spin-polarised, light settings): 8 s on 4 vCPUs (AMD EPYC).", "Together these used 2.5 vCPU-hours."]}}